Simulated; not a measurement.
{"formula": "La10In3Sb3", "space_group": "P-62m", "property": "Mössbauer parameters", "of": {"nucleus": "121Sb"}, "method": {"name": "r²SCAN", "program": "dft", "known_error": "In our tests its isomer shifts missed 16 measured ones by 0.5 mm/s on average, and its quadrupole couplings missed 83 measured ones of various elements, three of them Sb's, by 10% in the median."}, "notes": ["The parameters are for atoms at rest. Velocities are for the γ ray of 37.13 keV. The coupling is eQVzz, for the ground level's tabulated quadrupole moment Q of −543 mb (Stone, IAEA, INDC(NDS)-0833, 2021).", "The hyperfine field rests on the calculated magnetic order, leaves out its orbital and dipolar parts, and isn't given as a value. At Sb in Pd₂MnSb it was 15% too large (Phys. Rev. C 13, OSTI 7362589).", "The isomer shift is against InSb, from the density at the nucleus by a straight line that is fitted to the measured shifts of 16 sites. In our tests that line put InSb itself at +0.47 mm/s, and not at zero. How well it ranks similar crystals hasn't been tested.", "Spin–orbit coupling is left out, which can move the gradients at and beside In and Sb. In our tests it moved some heavy elements' by next to nothing, and Bi's in Bi₂Se₃ by over half.", "The gradients are those of the magnetic state, whose order, uneven filling of the orbitals or slight distortion can give a site a gradient or an asymmetry that the structure's symmetry forbids.", "Where the asymmetry is near 1, the signs and Vzz's axis say little.", "A range runs over a site's atoms, which the magnetic state makes differ.", "The remaining notes are on the crystal's structure and ground state.", "r²SCAN can give a metal moments that are too large, or that the real one lacks, and can choose the wrong order."], "caution": "The crystal's structure or ground state is in some doubt; see the notes after the results.", "structure": {"cell": {"a": 9.622, "c": 6.836}, "sites": [["La", "3f", 0.2672, 0, 0], ["La", "3g", 0.7438, 0, 0.5], ["La", "4h", "1/3", "2/3", 0.2693], ["In", "3f", 0.62, 0, 0], ["Sb", "3g", 0.3814, 0, 0.5]], "relaxed_in": "r²SCAN", "starting_structure": "a calculated one from the Alexandria database"}, "values": {"sites": {"Sb": {"isomer_shift_mm_per_s": 1.24, "quadrupole_coupling_mm_per_s": 2.81, "Vzz_1e21_V_per_m2": -6.41, "asymmetry": {"from": 0.84, "to": 0.87}, "Vzz_axis": "at right angles to c", "contact_hyperfine_field_T": null}}}, "ground_state": {"method": "r²SCAN", "program": "dft", "energy_above_hull_meV_per_atom": 35, "magnetic_order": "antiferromagnetic", "kind_of_order_is_decided_in_this_method": false}, "notes_on_the_results": {"notes": ["At Sb the calculation gives a contact hyperfine field of size 1.4 to 3.1 T.", "By Löwdin's projections, Sb's valence shell holds 1.51 s and 3.74 p electrons, of which the p orbital along the axis of Vzz holds 1.25 electrons, and the two across it 1.24 each on average. These counts move charge from anions to cations, so they compare only between sites with like neighbours, and to about 0.03 electron. In our tests an imbalance of under 0.2 electron followed the gradient poorly. In a few test crystals an s electron was worth about −19 mm/s of shift, and a p electron +1.", "The remaining notes are on the crystal's structure and ground state.", "The magnetic order is undecided, since the lowest states are too close to rank with confidence."]}, "run_times": {"this_property": ["r²SCAN single point with electric field gradients, 2 runs (32 atoms, spin-polarised): 18 min (60 k-points) and 24 min (108 k-points) on 16 vCPUs (Intel Xeon).", "r²SCAN single point (32 atoms, 144 k-points, spin-polarised): 17 min on 16 vCPUs (AMD EPYC).", "Together these used 16 vCPU-hours."]}}